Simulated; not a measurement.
{"formula": "CuMnCl5", "space_group": "C2/c", "property": "relaxed structure and formation energy", "method": {"name": "r²SCAN+U+rVV10 (U = 1.7 eV on Mn)", "program": "dft", "known_error": "On oxides and halides with a U in our tests, it missed measured formation enthalpies by 0.03 eV per atom and volumes by 2% on average. Its competing phases and elements may have used any of our builds. Put on one zero, their energies agreed within 0.13 meV per atom in nine of ten, but about one magnetic run in fifty ended in another state."}, "notes": ["A learned potential took the relaxation's first steps, and DFT finished it. No distortion of lower symmetry was looked for, except any that an order of spins or orbitals brings, so the crystal may be unstable against one.", "The hull is built from a list of measured and predicted phases of these elements, in the same method. Most of those were relaxed by a learned potential and then loosely by DFT, which in a few left the potential's cell as it was.", "The energies of the metals with a U, and of O₂, F₂ and Cl₂, each have a shift that is fitted to measured formation enthalpies.", "A label such as Cl1 counts that element's sites, in the structure's order.", "The formation energy is relative to fcc Cu, Mn's fitted energy and Cl₂'s fitted energy.", "Our list of phases has no other structure of this formula, so none was compared.", "r²SCAN binds monovalent Cu in halides too weakly against divalent Cu and the metal, by 0.3 to 0.5 eV for each Cu atom in our tests against measurement. So it makes the real CuCl, CuBr and CuI unstable, and halides with less Cu too stable.", "r²SCAN+U+rVV10 can choose the wrong magnetic order, or give one to a crystal that really has none."], "caution": "Some of these results are doubtful; see the notes after them.", "structure": {"cell": {"a": 6.576, "b": 11.561, "c": 8.899, "beta": 110.64}, "sites": [["Cu", "4e", 0, 0.2314, 0.25], ["Mn", "4c", 0.25, 0.25, 0], ["Cl", "4e", 0, 0.8342, 0.25], ["Cl", "8f", 0.0363, 0.3591, 0.4468], ["Cl", "8f", 0.1651, 0.1012, 0.1386]], "relaxed_in": "r²SCAN+U+rVV10 (U = 1.7 eV on Mn)", "before_relaxation": {"source": "a calculated one from the Alexandria database", "space_group": "C2/c", "cell": {"a": 6.796, "b": 12.639, "c": 8.854, "beta": 108.88}, "sites": [["Cu", "4e", 0, 0.225, 0.25], ["Mn", "4c", 0.25, 0.25, 0], ["Cl", "4e", 0, 0.8179, 0.25], ["Cl", "8f", 0.0041, 0.3472, 0.4468], ["Cl", "8f", 0.1691, 0.1095, 0.1318]]}}, "values": {"formation_energy_eV_per_atom": -0.97, "energy_above_hull_meV_per_atom": 58, "band_gap_eV": 0.05, "gap_is_direct": false, "least_direct_gap_eV": 0.14, "density_g_per_cm3": 3.1, "volume_Å3_per_atom": 22.61, "magnetic_order": "ferrimagnetic", "kind_of_order_is_decided_in_this_method": false, "net_moment_μB_per_formula_unit": 3.0, "dimensions_of_bonding": 2, "is_polar": false, "nearest_neighbours_Å": {"Cu–Cl": 2.24, "Mn–Cl": 2.3}, "neighbours": {"Cu": "4 Cl (2 at 2.24 and 2 at 2.28 Å) [CuCl₄, with angles of 92, 97 and 147°]", "Mn": "6 Cl (2 at 2.30 and 4 at 2.45 Å) [MnCl₆ octahedron, angles 86 to 94°]", "Cl1": "2 Mn at 2.45 Å (133° apart)", "Cl2": "1 Cu at 2.24 Å and 1 Mn at 2.45 Å (Cu–Cl–Mn 86°)", "Cl3": "1 Cu at 2.28 Å and 1 Mn at 2.30 Å (Cu–Cl–Mn 89°)"}, "shortest_distances_of_other_pairs_Å": {"Cu–Mn": 3.21}, "lowest_mixture_of_other_formulas": [{"formula": "MnCl3", "space_group": "P-1", "share_of_atoms": 0.571, "formation_energy_eV_per_atom": -1.253, "structure_is_by_analogy": true}, {"formula": "CuCl2", "space_group": "C2/m", "share_of_atoms": 0.429, "formation_energy_eV_per_atom": -0.73, "structure_is_from": "the Materials Project"}], "energy_above_that_mixture_meV_per_atom": 58}, "notes_on_the_results": {"notes": ["Through its 4 Cl, Cu shares edges with 2 Mn. Through its 6 Cl, Mn shares edges with 2 Cu, and corners with 2 Mn (Mn–Cl–Mn 133°).", "The strongest bonds, judged by their lengths, form layers, and the shortest contact between those is Cl–Cl at 3.47 Å.", "The magnetic order is undecided, since the lowest states are too close to rank with confidence.", "Occupations of the d shells' natural orbitals, out of 1 for each spin, with U = 1.7 eV on Mn: Mn, majority 1.00 × 3, 0.97, 0.66 and minority 0.22, 0.16, 0.06, 0.05, 0.04.", "The electrons with a U may settle in several states, and this is the lowest that a search found in this cell.", "The band gap is indirect, from Γ to the zone-boundary point k = (0, 1, 0). Both edges of the gap belong to the majority spin. The least direct gap within one spin lies at the zone-boundary point k = (0, 1, 0). Here k is in the reciprocal axes of the conventional cell.", "The crystal has moments on Cu, which has no U, and in our tests on such compounds so narrow a gap in r²SCAN+U+rVV10 was typically a seventh of HSE06's."]}, "run_times": {"relaxation_and_ground_state": ["The learned potential PET-OMat, first guess at the structure, which DFT may not use (14 atoms): 10 s on 4 vCPUs (AMD EPYC).", "r²SCAN+U+rVV10 single point, 4 runs (14 atoms, spin-polarised): from 6 s (18 k-points, light settings) to 13 s (30 k-points) on 4 vCPUs (AMD EPYC), summing to 37 s.", "r²SCAN+U+rVV10 single point, 19 runs (spin-polarised, light settings): from 10 s (14 atoms, 100 k-points) to 39 s (28 atoms, 48 k-points) on 16 vCPUs (Intel Xeon), summing to 6.8 min.", "r²SCAN+U+rVV10 search for the lowest filling of the orbitals, 2 runs (14 atoms, 12 k-points, spin-polarised, light settings): 13 s to 2.0 min each on 4 vCPUs (AMD EPYC).", "r²SCAN+U+rVV10 relaxation, 5 runs (spin-polarised): from 19 s (14 atoms, 180 k-points, 2 steps) to 3.5 min (28 atoms, 160 k-points, 6 steps) on 16 vCPUs (Intel Xeon), summing to 7.0 min.", "r²SCAN+U+rVV10 single point with band energies, 2 runs (14 atoms, 320 k-points, spin-polarised): 27 s (bands at 10 k-points) and 57 s (bands at 231 k-points) on 16 vCPUs (Intel Xeon).", "Together these used 4.3 vCPU-hours."]}}